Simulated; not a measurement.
{"formula": "ScPd6Sn2", "space_group": "C2/m", "property": "Mössbauer parameters", "of": {"nucleus": "119Sn"}, "method": {"name": "r²SCAN", "program": "dft", "known_error": "In our tests its isomer shifts missed 27 measured ones by 0.12 mm/s on average, and its splittings were typically a quarter off, and too large for tin(II)."}, "notes": ["The parameters are for atoms at rest. Velocities are for the γ ray of 23.87 keV. The splitting has the sign of eQVzz, for the excited level's tabulated quadrupole moment Q of −132 mb (Stone, IAEA, INDC(NDS)-0833, 2021).", "The isomer shift is against CaSnO₃ or SnO₂, from the density at the nucleus by a straight line that is fitted to the measured shifts of 27 sites. How well it ranks similar crystals hasn't been tested.", "Spin–orbit coupling is left out, which can move the gradients at and beside Sn. In our tests it moved some heavy elements' by next to nothing, and Bi's in Bi₂Se₃ by over half."], "values": {"sites": {"Sn": {"isomer_shift_mm_per_s": 1.45, "quadrupole_splitting_mm_per_s": 0.36, "Vzz_1e21_V_per_m2": -4.31, "asymmetry": 0.16, "Vzz_axis": "towards a neighbouring Pd"}}}, "structure": {"cell": {"a": 8.787, "b": 4.215, "c": 8.297, "beta": 104.2}, "sites": [["Sc", "2a", 0, 0, 0], ["Pd", "4i", 0.0109, 0, 0.3239], ["Pd", "4i", 0.3405, 0, 0.4398], ["Pd", "4i", 0.3453, 0, 0.0978], ["Sn", "4i", 0.3076, 0, 0.7516]], "relaxed_in": "r²SCAN", "starting_structure": "a calculated one from the Alexandria database"}, "ground_state": {"method": "r²SCAN", "program": "dft", "energy_above_hull_meV_per_atom": 29, "magnetic_order": "none"}, "notes_on_the_results": {"notes": ["By Löwdin's projections, Sn's valence shell holds 1.34 s and 2.88 p electrons, of which the p orbital along the axis of Vzz holds 0.99 electrons, and the two across it 0.95 each on average. These counts move charge from anions to cations, so they compare only between sites with like neighbours, and to about 0.03 electron. In our tests an imbalance of under 0.2 electron followed the gradient poorly. In a few test crystals an s electron was worth about +3.6 mm/s of shift, and a p electron −0.4."]}, "run_times": {"this_property": ["r²SCAN single point with electric field gradients, 2 runs (9 atoms): 21 s (1,296 k-points) and 46 s (2,800 k-points) on 16 vCPUs (AMD EPYC).", "r²SCAN single point (9 atoms, 576 k-points): 20 s on 16 vCPUs (AMD EPYC).", "Together these used 23 vCPU-minutes."]}}